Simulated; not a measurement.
{"formula": "NaAcI4", "space_group": "C2/m", "property": "effective masses", "method": {"name": "r²SCAN+rVV10 without spin–orbit coupling or phonons, as the bare bands' conductivity masses, averaged over each edge's carriers at 300 K", "program": "The DFT code and BoltzTraP2 26.3.1", "known_error": "In our tests against HSE06 with spin–orbit coupling, r²SCAN's mean masses were 8% off for the electrons of 12 semiconductors and 13% off for the holes of nine, which were mostly too light."}, "notes": ["The layers lie in the bc plane.", "A carrier's mass is the harmonic mean over directions.", "The distance to the next band is the least at one k-point, among the states within 0.1 eV of the edge.", "Spin–orbit coupling on its heavy atoms can change the masses markedly.", "Values are capped at 50 mₑ. A heavier mass is only rough, and the interpolation's noise can make it far too light.", "Coordinates of k are in the reciprocal axes of the conventional cell.", "The remaining notes are on the crystal's structure and ground state.", "The gap of a halide in r²SCAN+rVV10 is typically 25 to 35% too narrow, by our tests.", "With spin–orbit coupling a gap in r²SCAN+rVV10 is usually too narrow, so it needn't be nearer the real one than the gap without."], "values": {"electron_mass_mₑ": 0.91, "electron_masses_by_direction_mₑ": {"along b": 0.39, "along a": 1.5, "normal to the ab plane": "over 50"}, "electron_mass_within_layers_mₑ": 0.72, "electron_density_of_states_mass_mₑ": 2.1, "effective_density_of_conduction_states_at_300_K_per_cm3": 7.5e+19, "conduction_bottom_at": "zone-boundary point k = (1, 0, 0)", "distance_to_the_next_conduction_band_eV": 1.37, "hole_mass_mₑ": 1.5, "hole_masses_by_direction_mₑ": {"at 6° from a": 0.64, "at 6° from the normal to the ab plane": 4.3, "along b": 6.6}, "hole_mass_within_layers_mₑ": 3.4, "hole_density_of_states_mass_mₑ": 2.4, "effective_density_of_valence_states_at_300_K_per_cm3": 9.4e+19, "valence_top_at": "Γ", "distance_to_the_next_valence_band_eV": 0.27}, "structure": {"cell": {"a": 16.024, "b": 4.767, "c": 7.932, "beta": 118.96}, "sites": [["Na", "2a", 0, 0, 0], ["Ac", "2d", 0, 0.5, 0.5], ["I", "4i", 0.1337, 0, 0.4665], ["I", "4i", 0.3753, 0, 0.0383]], "relaxed_in": "r²SCAN+rVV10", "starting_structure": "a calculated one from the Alexandria database"}, "ground_state": {"method": "r²SCAN+rVV10", "program": "dft", "energy_above_hull_meV_per_atom": 89, "magnetic_order": "none"}, "notes_on_the_results": {"notes": ["Electrons, whose edge lies at the zone-boundary point k = (1, 0, 0): 0.39 mₑ along b, 1.46 along a and 71 normal to the ab plane, with a harmonic mean of 0.91. Within the layers the mass runs from 0.39 mₑ along b to 5.54 along c, with a harmonic mean of 0.72. Their density-of-states mass, with all bands and valleys, is 2.08 mₑ. At the edge's own wavevector, the next band lies 1.54 eV higher. Among the states within 0.1 eV of the edge, that vertical distance falls to about 1.37 eV."]}, "run_times": {"this_property": ["r²SCAN+rVV10 single point with band energies (6 atoms, 45 k-points, bands at 60 k-points): 46 s on 4 vCPUs (Intel Xeon).", "r²SCAN+rVV10 single point with band energies, 5 runs (6 atoms, 45 k-points): from 15 s (bands at 254 k-points) to 38 s (bands at 294 k-points) on 16 vCPUs, summing to 2.4 min.", "BoltzTraP2, band interpolation and Boltzmann transport (6 atoms, 4 bands, 761 irreducible k-points): 24 s on 4 vCPUs (Intel Xeon).", "Together these used 43 vCPU-minutes."]}}